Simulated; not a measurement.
{"formula": "TiFe2Pt", "space_group": "P4/mmm", "property": "orbital make-up of the electronic states", "method": {"name": "r²SCAN, with Löwdin's projections of the states", "program": "our DFT code", "known_error": "In our tests on 61 crystals, our DFT code and VASP agreed within 0.05 eV on a centre and 1 point on a share nine times in ten, but another choice of orbitals often changes a share by 10 to 60% of itself, and typically moves a centre by 0.1 eV, or by 0.3 for an early metal's d and 0.7 for a metal's p."}, "notes": ["Our DFT code projects the states on free atoms' orbitals, made orthogonal by Löwdin's method, and our own script averages over energy, so counts and shares are approximate.", "A shell's centre is the mean energy of the middle 80% of its filled states, over all its element's atoms, and its marks are the means around their 10% and 90% points. Its count includes its share of the bonds, so a formally empty shell has one too.", "Energies are from the Fermi level, and states are counted down to −12 eV, or −17 for Ti 3d. A shell may have gaps between its marks, so its centre is a mean and needn't be a level. Weight in a distant band can pull a mark far out, and the centre too.", "Densities of states are of both spins, and are converged to about 5%, except beside narrow peaks and in dips. Those at the Fermi level are averaged over about 0.1 eV, so beside a steep edge they take in its tail.", "The rest of the states lies in shells that aren't named, such as most elements' outer s, or in no orbital, as between the atoms. Most metals' empty p shells aren't projected on, so their neighbours' counts and shares take in part of that weight.", "These states are calculated without spin–orbit coupling, which would split Pt 5d.", "The remaining notes are on the crystal's structure and ground state.", "r²SCAN puts the magnetic metals Cr, Fe and Co too low in energy beside many of their compounds, so one that has been made can seem unstable, most of all where that element is among its competing phases.", "r²SCAN can give a metal moments that are too large, or that the real one lacks, and can choose the wrong order."], "values": {"filled_shells": {"Ti 3d": {"electrons_per_atom": 2.9, "centre_eV": -2.42, "lower_mark_eV": -5.3, "upper_mark_eV": -0.5}, "Fe 3d": {"electrons_per_atom": 6.7, "centre_eV": -2.62, "lower_mark_eV": -4.8, "upper_mark_eV": -0.7}, "Pt 5d": {"electrons_per_atom": 9.0, "centre_eV": -4.32, "lower_mark_eV": -5.6, "upper_mark_eV": -2.0}}, "states_at_the_fermi_level_per_eV_per_atom": 0.66, "mean_states_per_eV_per_atom_in_ranges_from_the_fermi_level": {"−1.5 to 0 eV": 0.95, "−0.3 to 0 eV": 0.75, "0 to 0.3 eV": 0.59, "0 to 1.5 eV": 0.89}, "shares_at_the_fermi_level_percent": {"Fe 3d": 65, "Ti 3d": 20, "Pt 5d": 7, "the rest": 8}, "states_at_the_fermi_level_per_eV_per_atom_of_its_element": {"Ti 3d": 0.53, "Fe 3d": 0.86, "Pt 5d": 0.18}}, "structure": {"cell": {"a": 3.794, "c": 3.767}, "sites": [["Ti", "1a", 0, 0, 0], ["Fe", "2e", 0, 0.5, 0.5], ["Pt", "1c", 0.5, 0.5, 0]], "relaxed_in": "r²SCAN", "starting_structure": "a calculated one from the Alexandria database"}, "ground_state": {"method": "r²SCAN", "program": "our DFT code", "energy_above_hull_meV_per_atom": 80, "magnetic_order": "ferrimagnetic"}, "notes_on_the_results": {"notes": ["Within 1.5 eV of the Fermi level the density of states, per eV and atom and averaged over about 0.1 eV, is highest (1.58) at the upper end of that range. Within 1.5 eV of the Fermi level it is lowest (0.53) at +0.25 eV."]}, "run_times": {"this_property": ["Our DFT code, r²SCAN single point with density of states (4 atoms, 810 k-points, 17×17×17 k-mesh for the density of states, spin-polarised): 47 s on 4 vCPUs (AMD EPYC)."]}}